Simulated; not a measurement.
{"material": "amorphous Hf₆₆Al₂₀La₁₄ oxide", "family": "amorphous high-κ oxides", "design": {"base": "Hf", "second": "La", "second_percent": 14, "third": "Al", "third_percent": 20, "fourth": null, "fourth_percent": 0, "nitrogen": 0}, "nominal_atomic_percent": {"Al": 7.07, "Hf": 23.32, "La": 4.95, "O": 64.66}, "method": "One cell of this glass, which learned potentials quenched from the melt and DFT then relaxed. One cell's values scatter about the glass's. Springs kept the hot anions from pairing. So fast a quench leaves more disorder than a real glass has, and the composition may really crystallise or unmix. VASP then calculated the cells in r²SCAN+rVV10 at one k-point, without spin. A cell counts as relaxed if no force is over 0.15 eV/Å. A learned potential proposes how the ions follow a strain or a field, and directions in which it slides are pinned. That can leave one cell's modulus a fifth too high. The moduli are Voigt's averages, an upper bound. Neighbours are counted within 1.32 times the cation's usual distance to its three nearest anions, and their means are over the cations. The mean bond length averages each kind of bond's median. The formation energy is from the elements' crystals and molecules, whose runs had their own cutoff and k-meshes, with no correction. The electrons' responses are plain r²SCAN's. The spectrum is of independent electrons on a finer mesh, with the empty bands raised by HSE06's shift. Tauc's line is fitted where α is 30,000 to 200,000 per cm, and no gap is given where it ends well below the cells' lowest transitions. The index is at 633 nm, from ε∞ in a finite field, with that spectrum's dispersion.", "check_against_measurements": {"summary": "Against measurements on dense films and bulk glasses of oxides and oxynitrides, this method's mean error, and its root-mean-square error in a change, were: density 1% low and 5% (45 cases); Young's modulus 18% low and 21% (29 cases); index 1% high and 3% (34 cases); dielectric constant κ 3% low and 37% (76 cases); Tauc gap 13% low and 23% (31 cases, and 1 with no value). Over amorphous materials of all sorts, they were 1% high and 2% for 50 bond lengths, and 1% high and 13% for 53 coordination numbers. No formation energy or thermal conductivity was compared.", "properties": {"density": {"bar": "met", "least_change_taken_as_resolved": "12%"}, "Young's modulus": {"bar": "missed, with an error in a change of 21% (23% among films), against a bar of 11% and 64% for predicting no change", "least_change_taken_as_resolved": "26%"}, "refractive index": {"bar": "missed, with an error in a change of 4.1% among films, against a bar of 3.5% and 19% for predicting no change", "least_change_taken_as_resolved": "7%"}, "dielectric constant κ": {"bar": "missed, with an error in a change of 37% (45% among films), against a bar of 15% and 90% for predicting no change", "least_change_taken_as_resolved": "57%"}, "Tauc gap": {"bar": "missed, with an error in a change of 23%, against a bar of 9% and 39% for predicting no change", "least_change_taken_as_resolved": "26%"}, "mean bond length": {"bar": "missed, with an error in a change of 2.7% among films, against a bar of 2% and 22% for predicting no change", "least_change_taken_as_resolved": "4%"}, "mean coordination number": {"bar": "missed, with an error in a change of 13% (15% among films), against a bar of 10% and 69% for predicting no change", "least_change_taken_as_resolved": "17%"}}}, "atoms_in_the_cell": {"Al": 7, "Hf": 24, "La": 5, "O": 66}, "density_g_per_cm3": 8.081, "youngs_modulus_gpa": 130.261, "mean_coordination": 6.139, "mean_bond_length_angstrom": 2.129, "formation_energy_ev_per_atom": -3.66, "static_dielectric_constant": 19.483, "refractive_index": 2.029, "tauc_gap_ev": 5.627, "bulk_modulus_gpa": 98.599, "shear_modulus_gpa": 50.891, "electronic_dielectric_constant": 4.006, "hse06_gap_between_levels_at_gamma_ev": 5.674, "failures": [], "structure_from_the_learned_potential": {"cubic_cell_side_angstrom": 10.907, "positions_angstrom": {"Al": [[8.743, 0.711, 3.704], [4.548, 5.839, 5.195], [2.892, 3.554, 3.79], [10.669, 7.551, 6.278], [8.632, 7.731, 8.679], [6.593, 0.484, 1.829], [0.266, 10.176, 4.429]], "Hf": [[6.788, 5.544, 10.398], [9.443, 10.333, 7.119], [6.482, 10.443, 9.253], [6.242, 6.123, 2.646], [10.002, 10.428, 10.445], [9.414, 4.73, 8.069], [2.968, 6.24, 1.791], [7.646, 6.962, 5.873], [8.448, 8.497, 2.576], [3.343, 0.08, 3.05], [0.042, 5.811, 3.759], [5.084, 8.725, 1.057], [4.445, 2.06, 0.468], [1.188, 6.632, 9.393], [2.729, 9.871, 10.19], [0.645, 8.605, 1.792], [1.941, 0.095, 6.56], [6.706, 3.457, 5.453], [2.077, 5.001, 6.336], [8.214, 3.385, 2.53], [4.354, 1.642, 7.784], [8.713, 2.41, 10.318], [9.881, 5.673, 0.623], [3.846, 4.633, 9.699]], "La": [[5.988, 10.49, 5.504], [1.033, 2.529, 8.803], [4.688, 7.914, 7.944], [0.833, 2.714, 1.615], [10.342, 2.653, 5.355]], "O": [[10.718, 4.926, 9.767], [4.904, 9.687, 2.807], [3.274, 0.34, 0.81], [8.254, 0.486, 9.903], [6.14, 8.264, 6.09], [2.228, 5.098, 8.376], [0.3, 7.259, 0.172], [7.554, 1.885, 1.239], [2.517, 2.035, 6.878], [8.959, 8.401, 6.717], [5.236, 1.305, 9.694], [5.338, 3.933, 0.046], [1.493, 7.122, 2.919], [7.816, 4.111, 9.532], [8.547, 6.671, 10.218], [2.608, 1.954, 3.173], [9.744, 6.917, 2.306], [3.561, 6.472, 6.454], [1.548, 10.051, 3.047], [7.649, 5.166, 1.367], [0.242, 4.121, 6.986], [7.045, 8.567, 8.947], [0.56, 4.991, 1.829], [9.56, 4.275, 3.71], [8.373, 3.813, 6.414], [0.94, 0.805, 5.032], [10.612, 1.492, 10.676], [9.516, 3.595, 0.895], [10.589, 6.773, 7.932], [5.142, 1.389, 2.294], [5.608, 1.961, 6.205], [2.953, 8.407, 1.071], [3.753, 4.231, 5.159], [2.679, 0.278, 8.643], [0.524, 9.258, 6.015], [0.132, 0.574, 7.639], [10.205, 9.122, 3.441], [9.443, 0.048, 5.146], [1.28, 4.107, 4.431], [1.062, 6.483, 5.538], [2.284, 8.26, 8.925], [2.577, 5.848, 10.767], [5.241, 6.064, 9.254], [5.092, 10.5, 7.644], [8.005, 6.236, 7.756], [7.621, 0.021, 7.396], [2.778, 2.934, 10.594], [6.181, 5.457, 5.74], [4.464, 6.465, 3.569], [3.211, 4.339, 2.282], [6.559, 4.225, 3.482], [9.48, 9.35, 1.046], [6.347, 10.313, 0.5], [7.733, 2.072, 4.251], [9.742, 9.207, 8.923], [7.354, 7.285, 3.848], [4.658, 9.223, 10.001], [6.912, 7.838, 1.453], [9.581, 6.609, 5.146], [9.913, 1.701, 2.899], [7.608, 10.475, 3.029], [9.628, 2.731, 8.561], [4.424, 3.531, 8.182], [0.935, 9.931, 0.176], [4.955, 6.534, 1.071], [3.523, 10.704, 5.178]]}}, "structure_relaxed_by_dft": {"cubic_cell_side_angstrom": 10.854, "positions_angstrom": {"Al": [[8.694, 0.687, 3.695], [4.51, 5.814, 5.162], [2.933, 3.498, 3.743], [10.624, 7.516, 6.249], [8.627, 7.701, 8.613], [6.534, 0.44, 1.85], [0.262, 10.134, 4.407]], "Hf": [[6.76, 5.656, 10.403], [9.385, 10.301, 7.108], [6.449, 10.397, 9.219], [6.174, 6.054, 2.642], [9.958, 10.39, 10.394], [9.304, 4.721, 8.051], [2.896, 6.17, 1.761], [7.608, 6.935, 5.825], [8.372, 8.445, 2.526], [3.33, 0.037, 3.009], [0.066, 5.781, 3.756], [5.056, 8.643, 1.037], [4.457, 2.112, 0.522], [1.191, 6.572, 9.33], [2.714, 9.838, 10.147], [0.598, 8.554, 1.795], [1.924, 0.121, 6.542], [6.607, 3.442, 5.438], [2.086, 4.886, 6.3], [8.165, 3.358, 2.527], [4.338, 1.652, 7.778], [8.638, 2.418, 10.278], [9.854, 5.636, 0.623], [3.882, 4.606, 9.611]], "La": [[5.942, 10.465, 5.442], [0.998, 2.574, 8.787], [4.652, 7.902, 7.878], [0.814, 2.671, 1.641], [10.243, 2.632, 5.366]], "O": [[10.696, 4.87, 9.724], [4.928, 9.619, 2.79], [3.286, 0.33, 0.813], [8.212, 0.485, 9.861], [6.116, 8.246, 6.047], [2.21, 4.993, 8.332], [0.342, 7.212, 0.168], [7.467, 1.868, 1.247], [2.496, 2.097, 6.861], [8.911, 8.374, 6.677], [5.241, 1.33, 9.679], [5.346, 3.933, 0.047], [1.485, 7.102, 2.932], [7.782, 4.162, 9.557], [8.585, 6.65, 10.148], [2.599, 1.908, 3.131], [9.729, 6.9, 2.289], [3.525, 6.393, 6.445], [1.513, 10.002, 3.026], [7.631, 5.137, 1.392], [0.199, 4.118, 6.943], [7.03, 8.523, 8.924], [0.649, 4.992, 1.796], [9.544, 4.249, 3.671], [8.276, 3.838, 6.393], [0.932, 0.824, 5.006], [10.547, 1.509, 10.643], [9.477, 3.58, 0.909], [10.484, 6.752, 7.911], [5.109, 1.361, 2.353], [5.556, 1.909, 6.159], [2.956, 8.348, 1.076], [3.8, 4.167, 5.113], [2.654, 0.311, 8.607], [0.54, 9.214, 5.989], [0.123, 0.608, 7.598], [10.101, 9.114, 3.425], [9.4, 0.062, 5.145], [1.319, 4.062, 4.385], [1.053, 6.407, 5.552], [2.26, 8.233, 8.868], [2.599, 5.826, 10.666], [5.219, 6.088, 9.217], [5.042, 10.456, 7.618], [7.916, 6.226, 7.716], [7.567, 0.047, 7.378], [2.811, 2.911, 10.496], [6.142, 5.458, 5.688], [4.389, 6.436, 3.541], [3.285, 4.261, 2.223], [6.493, 4.174, 3.468], [9.413, 9.282, 1.012], [6.341, 10.223, 0.515], [7.704, 2.065, 4.266], [9.73, 9.173, 8.872], [7.286, 7.248, 3.798], [4.638, 9.186, 9.947], [6.898, 7.695, 1.341], [9.535, 6.619, 5.083], [9.843, 1.669, 2.865], [7.551, 10.4, 3.048], [9.519, 2.716, 8.507], [4.523, 3.561, 8.071], [0.931, 9.893, 0.204], [4.918, 6.453, 1.05], [3.498, 10.648, 5.146]]}}, "run_times": ["melt and quench on the learned potential PET-MAD-S 1.6 (with VASP's single points, to correct its pressure), 6 runs (99 to 102 atoms): 3,931 to 10,403 s each on 4 vCPUs (AMD EPYC, Intel Xeon).", "r²SCAN+rVV10 relaxation in VASP, 6 runs (99 to 102 atoms): 362 to 1,245 s each on 16 vCPUs (AMD EPYC, Intel Xeon).", "r²SCAN response to a field in VASP, 4 runs (99 to 102 atoms): 2,077 to 2,662 s each on 16 vCPUs (AMD EPYC, Intel Xeon).", "r²SCAN+rVV10 force constants in VASP, 4 runs (99 to 102 atoms): 774 to 1,088 s each on 16 vCPUs (AMD EPYC, Intel Xeon).", "r²SCAN+rVV10 elastic constants in VASP, 6 runs (99 to 102 atoms): 927 to 2,725 s each on 16 vCPUs (AMD EPYC, Intel Xeon).", "HSE06 levels in VASP, 4 runs (99 to 102 atoms): 178 to 327 s each on 16 vCPUs (AMD EPYC, Intel Xeon).", "r²SCAN optical spectrum in VASP, 4 runs (99 to 102 atoms): 744 to 1,043 s each on 16 vCPUs (AMD EPYC, Intel Xeon)."]}